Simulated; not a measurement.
{"subject": "Diffusion of one Nb adatom at a B step (with a triangular microfacet) of Pt(111)", "series": ["Adatoms at a B step (with a triangular microfacet) of Pt(111), in which the adatom changes", "Nb adatoms at a B step (with a triangular microfacet) of metals' close-packed faces, in which the substrate's metal changes"], "substrate": "The cell has Pt₉₆ and one adatom, in 11.08 × 13.00 Å at 90°, and is 25.1 Å high. It was cut from the fcc crystal (a = 3.918 Å in PBEsol), with close-packed rows along x, and its lowest 48 atoms are held. The slab is the vicinal (3 3 2) face, whose straight steps have no kinks and lie only five or six rows apart. The clean slab was relaxed in each semilocal method, also from one random shake, which found nothing lower by over 0.02 eV. No other reconstruction was tried, whatever the real face does.", "method": {"PBEsol": "Plane-wave PAW in the DFT code, with a cutoff of 420 eV (the middle of a smooth one), 3 × 3 k-points centred on Γ, Gaussian smearing of 0.15 eV extrapolated to zero, and a dipole correction. Sites and saddles were run without spin, unless a test of each found a lower magnetic state. Each site and saddle is converged to 0.03 eV/Å on DFT's own forces, and each saddle's DFT curvature along its path is negative or nearly zero, unless a doubt says otherwise. Forces had an SCF tolerance of 1e-6 eV an atom, which is looser than the default. Each energy had the default, and the program's search for lower electronic states. In a magnetic slab that search keeps the order of the slab's moments.", "r²SCAN+rVV10": "Converged in the same way at its own lattice constant (+0.2%), with a cutoff of 570 eV. Its points began at PBEsol's, and it had no search of its own for other sites or paths.", "RPBE": "Converged in the same way at its own lattice constant (+1.9%), with a cutoff of 420 eV. PBEsol's points didn't give its barriers, so it had a search of its own, from those paths.", "search": "The learned potential PET-MAD-S v1.6.0 and then PET-OMAD-S v1.0.0, corrected to this case's 35 PBEsol points, proposed the structures. From 18 unlike places it found 4 sites and traced 3 paths between sites, and 2 exchanges with one surface atom, of which DFT followed the lowest if it came within about 0.6 eV of the hops. Every energy here is DFT's, but which sites a saddle joins, and the stability of each point in other directions, rest on that corrected potential.", "left_out": "The energies have no zero-point or thermal part, and no spin–orbit coupling. The cell is neutral, and the surface has no defects but those named."}, "known_errors": ["Against 5 measured barriers along steps, r²SCAN+rVV10's median error is 35% (0.27 eV), and against 10 measured Ehrlich–Schwoebel barriers it is 0.15 eV (120% of their mean size), with 0.68 eV the worst. PBEsol's are 39% and 136%, and RPBE's 30% and 98%. Always guessing the median measured value would err by 18% and 0.05 eV (44%), so both miss our marks. It was noticed afterwards that one measured descent probably counts from a trap at the step's brink. Counted so, r²SCAN+rVV10's median error falls to 0.10 eV (85%), which still misses. Real steps have kinks, at which descent can be easier. On flat faces, mostly of metals, r²SCAN+rVV10's barriers have a median error of 26% against 87 measurements, which misses our mark of 20%.", "Against 26 measured adsorption energies of metal atoms, nearly all on metals, r²SCAN+rVV10's median error is 26% (0.53 eV; always guessing the measured median gives 15%), and it binds too strongly in 21. That misses our mark of 10%.", "A harder search from other starts, begun on another potential, was made for 7 random cases of this sort (1 slower one had not ended, and may do worse). It changed none of 27 barriers by over 0.03 eV, and 1 more had a value in only one of the searches. Rearranged structures are only met by chance, and it met one over 0.1 eV below the usual search's lowest in none of those cases.", "In 4 random cases at steps, one more layer with a finer k-mesh and more vacuum changed barriers by a mean of 0.02 eV (4% of their mean size) and at most 0.05 eV, and adsorption energies by a mean of 0.01 eV (1% or less of their mean size) and at most 0.01 eV. It changed one case's Ehrlich–Schwoebel barriers by more, from +0.09 to -0.06 eV by a hop, and from -0.07 to -0.16 by exchange. Wider terraces weren't tried. "], "meanings": "An adsorption energy is from the clean slab and the free atom, and is negative where the atom binds. The terrace's hop runs along the step, between the first and second rows behind the edge's own. A barrier for descending counts from the lowest site at the brink, or from the terrace's if the brink has none. An Ehrlich–Schwoebel barrier is the descent's saddle less that of the terrace's hop. In an exchange the adatom takes the place of an atom of the edge, and pushes it out to the step's foot. Exchange on the terrace and along the foot isn't covered, though on some (100) faces it is the terrace's easier move.", "doubts": ["Some of these results are doubtful; see the notes after them."], "energies_eV": {"barrier for hopping on the terrace": {"PBEsol": 0.207, "r²SCAN+rVV10": 0.209, "RPBE": 0.189}, "barrier for hopping along the step's foot": {"PBEsol": 0.667, "r²SCAN+rVV10": 0.635, "RPBE": 0.484}, "barrier for descending by a hop": {"PBEsol": 0.881, "r²SCAN+rVV10": 0.923}, "Ehrlich–Schwoebel barrier, by a hop": {"PBEsol": 0.899, "r²SCAN+rVV10": 0.987}, "barrier for descending by exchange": {"PBEsol": 0.088, "r²SCAN+rVV10": 0.085, "RPBE": 0.096}, "Ehrlich–Schwoebel barrier, by exchange": {"PBEsol": 0.105, "r²SCAN+rVV10": 0.149, "RPBE": 0.139}, "energy at the step's foot, from the terrace": {"PBEsol": -1.268}, "adsorption energy at the step's foot": {"PBEsol": -8.81, "r²SCAN+rVV10": -8.066, "RPBE": -7.374}, "adsorption energy in the rearranged structure": {"PBEsol": -9.33}}, "not_found": ["RPBE has no barrier for descending by a hop, as it didn't converge on a saddle at the top of the path."], "agreement_between_methods": ["The barrier for hopping along the step's foot spans 0.183 eV among these 3 methods, or 31% of their mean size.", "The adsorption energy at the step's foot spans 1.436 eV among these 3 methods, or 18% of their mean size.", "Of descent by a hop and descent by exchange, descent by exchange is lower in PBEsol and r²SCAN+rVV10.", "They agree on the sign of each energy that more than one of them gives."], "rates_per_second": {"about": "At 25, 100, 250 and 400 °C, for crossing one copy of that saddle from the site that its barrier counts from, by transition-state theory with no tunnelling or recrossing. Every method takes PBEsol's prefactors, which treat the adatom alone, on a held slab, as a quantum harmonic oscillator. The prefactors haven't been checked against measurements, and an error of 0.1 eV in a barrier changes a rate 49-fold at 25 °C and 5.6-fold at 400 °C.", "hopping on the terrace": {"prefactor": "4.2e12, 4.1e12, 4.1e12, 4.1e12 (from vibrations of 4.5, 5.2 and 7.7 THz at the site, and 5.7 and 7.6 THz across the saddle)", "PBEsol": "1.3e9, 6.6e9, 4.2e10, 1.2e11", "r²SCAN+rVV10": "1.2e9, 6.2e9, 4.0e10, 1.1e11", "RPBE": "2.7e9, 1.2e10, 6.2e10, 1.6e11", "fastest_over_slowest": "2.2, 1.9, 1.6, 1.4"}, "hopping along the step's foot": {"prefactor": "2.4e12, 2.4e12, 2.4e12, 2.4e12 (from vibrations of 3.1, 4.3 and 6.7 THz at the site, and 5.9 and 6.4 THz across the saddle)", "PBEsol": "1.3e1, 2.4e3, 9.0e5, 2.4e7", "r²SCAN+rVV10": "4.4e1, 6.4e3, 1.8e6, 4.2e7", "RPBE": "1.6e4, 7.0e5, 5.2e7, 5.7e8", "fastest_over_slowest": "1.2e3, 3.0e2, 58, 23"}, "descending by a hop": {"prefactor": "3.5e12, 3.5e12, 3.5e12, 3.5e12 (from vibrations of 4.6, 5.2 and 7.1 THz at the site, and 6.9 and 7.1 THz across the saddle)", "PBEsol": "4.5e-3, 4.4e0, 1.1e4, 8.8e5", "r²SCAN+rVV10": "8.7e-4, 1.2e0, 4.5e3, 4.3e5", "fastest_over_slowest": "5.1, 3.7, 2.5, 2.1"}, "descending by exchange": {"prefactor": "4.2e12, 4.1e12, 4.1e12, 4.1e12 (assumed to be that for hopping on the terrace, so these rates may be tenfold off or more)", "note": "The barrier is under 3 kT from 100 °C in PBEsol, r²SCAN+rVV10 and RPBE. The motion is then no longer by separate hops, and the rate is only a scale.", "PBEsol": "1.4e11, 2.7e11, 5.9e11, 9.0e11", "r²SCAN+rVV10": "1.5e11, 2.9e11, 6.3e11, 9.5e11", "RPBE": "9.9e10, 2.1e11, 4.9e11, 7.9e11", "fastest_over_slowest": "1.5, 1.4, 1.3, 1.2"}}, "sites_and_saddles_in_PBEsol": {"terrace site": {"nearest_neighbours_A": "2 Pt at 2.35, 1 Pt at 2.38", "distance_beyond_the_edge's_row_A": -2.96, "height_over_the_edge's_row_A": 1.86, "most_displaced_atom_of_the_slab": "Pt, by 0.28 Å", "adatom's_Bader_charge_e": 1.28, "adatom's_Hirshfeld_moment_muB": 0.0, "change_in_the_work_function_eV": -0.93, "atoms_around_the_adatom_A": "Nb 0.00 0.00 0.00; Pt 1.57 1.03 -1.41; Pt -1.58 1.03 -1.40; Pt 0.00 -1.48 -1.86; Pt 0.00 3.22 -1.31; Pt 2.80 -1.35 -1.96; Pt -2.80 -1.35 -1.96"}, "saddle on the terrace": {"energy_over_the_terrace_site_eV": 0.207, "nearest_neighbours_A": "1 Pt at 2.32, 1 Pt at 2.34, 1 Pt at 2.59, 1 Pt at 2.74", "distance_beyond_the_edge's_row_A": -3.36, "height_over_the_edge's_row_A": 1.8, "most_displaced_atom_of_the_slab": "Pt, by 0.35 Å", "adatom's_Bader_charge_e": 1.32, "adatom's_Hirshfeld_moment_muB": 0.0, "change_in_the_work_function_eV": -0.86, "adatom's_rough_share_of_the_motion_along_the_path": 0.84, "atoms_around_the_adatom_A": "Nb 0.00 0.00 0.00; Pt 0.93 1.62 -1.38; Pt -0.83 -1.11 -1.89; Pt -1.97 1.24 -1.14; Pt 2.01 -0.93 -1.62; Pt 0.70 0.30 -3.86; Pt -0.69 3.69 -1.18; Pt 0.70 -3.28 -2.23; Pt -3.52 -0.99 -1.83; Pt 3.58 1.38 -1.43"}, "site at the brink": {"energy_over_the_terrace_site_eV": 0.225, "nearest_neighbours_A": "2 Pt at 2.35, 1 Pt at 2.37", "distance_beyond_the_edge's_row_A": -0.53, "height_over_the_edge's_row_A": 1.67, "most_displaced_atom_of_the_slab": "Pt, by 0.35 Å", "adatom's_Bader_charge_e": 1.25, "adatom's_Hirshfeld_moment_muB": 0.0, "change_in_the_work_function_eV": -0.81, "atoms_around_the_adatom_A": "Nb 0.00 0.00 0.00; Pt 1.64 0.98 -1.37; Pt -1.64 0.98 -1.37; Pt 0.00 -1.62 -1.72; Pt 2.77 -1.46 -1.81; Pt -2.77 -1.46 -1.81; Pt 0.00 2.28 -3.16; Pt 1.37 -0.09 -3.87; Pt -1.37 -0.09 -3.87"}, "saddle of the descent by a hop": {"energy_over_the_terrace_site_eV": 1.106, "nearest_neighbours_A": "2 Pt at 2.28", "distance_beyond_the_edge's_row_A": 0.75, "height_over_the_edge's_row_A": 1.33, "most_displaced_atom_of_the_slab": "Pt, by 0.33 Å", "adatom's_Bader_charge_e": 1.18, "adatom's_Hirshfeld_moment_muB": 0.0, "change_in_the_work_function_eV": -0.95, "adatom's_rough_share_of_the_motion_along_the_path": 0.85, "atoms_around_the_adatom_A": "Nb 0.00 0.00 0.00; Pt 1.72 -0.49 -1.41; Pt -1.72 -0.49 -1.41; Pt 0.00 1.03 -2.90; Pt 0.00 -2.63 -1.61; Pt 1.38 -1.41 -3.85; Pt -1.38 -1.41 -3.85; Pt 2.84 -2.82 -1.70; Pt -2.84 -2.82 -1.70"}, "saddle of the descent by exchange": {"energy_over_the_terrace_site_eV": 0.312, "nearest_neighbours_A": "1 Pt at 2.31, 1 Pt at 2.36, 1 Pt at 2.47", "distance_beyond_the_edge's_row_A": -0.71, "height_over_the_edge's_row_A": 1.67, "most_displaced_atom_of_the_slab": "Pt, by 0.55 Å", "adatom's_Bader_charge_e": 1.27, "adatom's_Hirshfeld_moment_muB": 0.0, "change_in_the_work_function_eV": -0.82, "adatom's_rough_share_of_the_motion_along_the_path": 0.54, "atoms_around_the_adatom_A": "Nb 0.00 0.00 0.00; Pt -1.22 1.43 -1.35; Pt 0.57 -1.44 -1.77; Pt 1.88 0.93 -1.31; Pt -2.21 -1.21 -1.67; Pt -0.91 0.09 -3.79; Pt 3.30 -1.34 -1.78; Pt 0.45 2.48 -3.21"}, "site at the step's foot": {"energy_over_the_terrace_site_eV": -1.268, "nearest_neighbours_A": "1 Pt at 2.50, 2 Pt at 2.55, 1 Pt at 2.56, 1 Pt at 2.57", "distance_beyond_the_edge's_row_A": 2.41, "height_over_the_edge's_row_A": -0.03, "most_displaced_atom_of_the_slab": "Pt, by 0.26 Å", "adatom's_Bader_charge_e": 1.41, "adatom's_Hirshfeld_moment_muB": 0.0, "change_in_the_work_function_eV": -0.4, "atoms_around_the_adatom_A": "Nb 0.00 0.00 0.00; Pt 0.00 -0.87 -2.35; Pt 1.40 1.45 -1.57; Pt -1.40 1.45 -1.57; Pt 1.40 -2.12 -0.32; Pt -1.40 -2.13 -0.32; Pt 2.81 -0.80 -2.19; Pt -2.81 -0.80 -2.19; Pt 0.00 3.80 -1.39"}, "saddle along the step's foot": {"energy_over_the_terrace_site_eV": -0.601, "nearest_neighbours_A": "1 Pt at 2.35, 2 Pt at 2.47, 1 Pt at 2.50", "distance_beyond_the_edge's_row_A": 1.87, "height_over_the_edge's_row_A": -0.17, "most_displaced_atom_of_the_slab": "Pt, by 0.81 Å", "adatom's_Bader_charge_e": 1.45, "adatom's_Hirshfeld_moment_muB": 0.0, "change_in_the_work_function_eV": -0.27, "adatom's_rough_share_of_the_motion_along_the_path": 0.64, "atoms_around_the_adatom_A": "Nb 0.00 0.00 0.00; Pt 0.00 -2.29 0.53; Pt 1.44 -0.41 -1.97; Pt -1.44 -0.41 -1.96; Pt 0.00 2.01 -1.49; Pt 2.70 -1.87 -0.07; Pt -2.70 -1.87 -0.07; Pt 0.00 -2.76 -2.41; Pt 2.79 1.95 -1.58; Pt -2.79 1.95 -1.58; Pt 0.00 0.73 -4.09"}, "rearranged structure": {"energy_over_the_terrace_site_eV": -1.787, "nearest_neighbours_A": "1 Pt at 2.52, 1 Pt at 2.58, 1 Pt at 2.61, 1 Pt at 2.71, 2 Pt at 2.73, 1 Pt at 2.77, 1 Pt at 2.80", "distance_beyond_the_edge's_row_A": 0.18, "height_over_the_edge's_row_A": -0.02, "most_displaced_atom_of_the_slab": "Pt, by 2.67 Å, with its neighbours 1 Nb at 2.52, 1 Pt at 2.60, 1 Pt at 2.70, 1 Pt at 2.71 Å", "adatom's_Bader_charge_e": 1.55, "adatom's_Hirshfeld_moment_muB": 0.0, "change_in_the_work_function_eV": -0.15, "atoms_around_the_adatom_A": "Nb 0.00 0.00 0.00; Pt 1.29 2.11 0.50; Pt -0.01 -1.10 -2.34; Pt -1.38 1.35 -1.76; Pt 1.40 1.26 -1.95; Pt 1.36 -2.35 -0.28; Pt -2.73 -0.13 0.02; Pt -1.36 -2.40 -0.27; Pt 2.79 -0.10 0.05; Pt -2.76 -1.10 -2.42; Pt 2.81 -1.12 -2.41; Pt 0.00 3.66 -1.29"}}, "clean_surface": {"work_function_eV": {"PBEsol": 5.6, "r²SCAN+rVV10": 5.59, "RPBE": 5.34}, "largest_Hirshfeld_moment_of_an_atom_muB": {"PBEsol": 0.0, "r²SCAN+rVV10": 0.35, "RPBE": 0.0}}, "free_atom": {"moment_muB": {"PBEsol": 5.0, "r²SCAN+rVV10": 5.0, "RPBE": 5.0}, "has_fractional_occupations_in": ["PBEsol"]}, "notes_on_the_results": {"doubts": ["The search met a structure in which the atom has gone beneath the surface, or displaced or reacted with its atoms, and which is 0.52 eV lower in PBEsol and 0.64 eV lower in RPBE. So any barriers are those of a metastable adatom. In PBEsol that structure is the exchange's end.", "For the site at the brink, saddle of the descent by exchange, saddle along the step's foot and clean slab, the program warned in RPBE that it couldn't rule out a lower magnetic state.", "The clean slab is magnetic in r²SCAN+rVV10 (up to 0.35 μB on an atom), but not in PBEsol and RPBE. That magnetism may be an error of the functional, which its values then carry."]}, "run_times": ["r²SCAN+rVV10 relaxation of a bulk metal in the DFT code (1 atoms): 10 s on 8 vCPUs (AMD EPYC).", "r²SCAN+rVV10 relaxation of a clean slab (96 atoms): 3,255 s on 16 vCPUs (AMD EPYC).", "PBEsol relaxation of a bulk metal in the DFT code (1 atoms): 7 s on 8 vCPUs (AMD EPYC).", "PBEsol relaxation of a clean slab, 2 runs (96 atoms): 137 to 415 s each on 16 vCPUs (AMD EPYC).", "search for sites and paths on the learned potential PET-MAD-S v1.6.0 (97 atoms): 461 s on 8 vCPUs (AMD EPYC).", "PBEsol single points that steer the search in the DFT code, 7 runs (97 atoms): 13 to 25 s each on one H100.", "search for sites and paths on the learned potential PET-OMAD-S v1.0.0, corrected to the DFT points so far, 8 runs (97 atoms): 184 to 387 s each on 8 vCPUs (AMD EPYC, Intel Xeon).", "PBEsol points that settle a minimum, and its search for lower states, in the DFT code, 5 runs (97 atoms): 33 to 52 s each on one H100.", "PBEsol points that settle a saddle, and its search for lower states, in the DFT code, 4 runs (97 atoms): 37 to 62 s each on one H100.", "PBEsol single point of a clean slab, with the search for lower states, in the DFT code (96 atoms): 382 s on 16 vCPUs (AMD EPYC).", "PBEsol states of a free atom in the DFT code (1 atoms): 28 s on 8 vCPUs (AMD EPYC).", "PBEsol single points for the adatom's vibrations in the DFT code, 6 runs (97 atoms): 23 to 35 s each on one H100.", "r²SCAN+rVV10 single point of a clean slab, with the search for lower states, in the DFT code (96 atoms): 2,962 s on 16 vCPUs (AMD EPYC).", "r²SCAN+rVV10 states of a free atom in the DFT code (1 atoms): 95 s on 8 vCPUs (AMD EPYC).", "r²SCAN+rVV10 points that settle a minimum, and its search for lower states, in the DFT code, 3 runs (97 atoms): 91 to 98 s each on one H100.", "r²SCAN+rVV10 points that settle a saddle, and its search for lower states, in the DFT code, 4 runs (97 atoms): 106 to 161 s each on one H100.", "RPBE relaxation of a bulk metal in the DFT code (1 atoms): 8 s on 8 vCPUs (AMD EPYC).", "RPBE relaxation of a clean slab, 2 runs (96 atoms): 187 to 917 s each on 16 vCPUs (AMD EPYC).", "RPBE single point of a clean slab, with the search for lower states, in the DFT code (96 atoms): 1,098 s on 16 vCPUs (AMD EPYC).", "RPBE states of a free atom in the DFT code (1 atoms): 17 s on 8 vCPUs (AMD EPYC).", "RPBE points that settle a minimum, and its search for lower states, in the DFT code, 4 runs (97 atoms): 41 to 58 s each on one H100.", "RPBE points that settle a saddle, and its search for lower states, in the DFT code, 6 runs (97 atoms): 48 to 106 s each on one H100.", "RPBE single points that steer the search in the DFT code (97 atoms): 16 s on one H100."]}